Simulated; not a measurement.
{"formula": "V6Cr5Si", "space_group": "Immm", "property": "plasma frequency and Fermi velocity", "method": {"name": "r²SCAN", "program": "The DFT code and BoltzTraP2 26.3.1", "known_error": "In our tests on 28 metals, its plasma frequencies missed the measured ones by 13% in the median and were mostly too high, most of all in the magnets Fe and FeSn, at 1.7 and 2.6 times the measured."}, "notes": ["BoltzTraP2 interpolated the bands from 578 irreducible k-points. The sums over the Fermi surface are at 300 K, without spin–orbit coupling. The plasma frequency is Drude's, unscreened. All electrons are taken to have one mean free path λ, which isn't calculated. Correlations that make electrons heavier are left out.", "These are the figures of the magnetic order that is given, and can change much with that order.", "The remaining notes are on the crystal's structure and ground state.", "r²SCAN puts the magnetic metals Cr, Fe and Co too low in energy beside many of their compounds, so one that has been made can seem unstable, most of all where that element is among its competing phases.", "r²SCAN can give a metal moments that are too large, or that the real one lacks, and can choose the wrong order."], "structure": {"cell": {"a": 4.128, "b": 5.88, "c": 12.443}, "sites": [["V", "4g", 0, 0.24, 0], ["V", "8l", 0, 0.2534, 0.3314], ["Cr", "2b", 0, 0.5, 0.5], ["Cr", "4i", 0, 0, 0.1688], ["Cr", "4j", 0.5, 0, 0.3407], ["Si", "2c", 0.5, 0.5, 0]], "relaxed_in": "r²SCAN", "starting_structure": "a calculated one from the Alexandria database"}, "values": {"plasma_frequency_eV": 3.47, "rms_fermi_velocity_1e5_m_per_s": 2.83, "resistivity_times_mean_free_path_1e-16_ohm_m2": 12.3, "lowest_plasma_frequency_eV": 3.11, "highest_plasma_frequency_eV": 4.02, "resistivity_times_mean_free_path_along_best_axis_1e-16_ohm_m2": 9.23, "resistivity_times_mean_free_path_along_worst_axis_1e-16_ohm_m2": 14.8, "spin_polarisation_of_current_percent": -34}, "ground_state": {"method": "r²SCAN", "program": "dft", "energy_above_hull_meV_per_atom": 71, "magnetic_order": "ferrimagnetic"}, "notes_on_the_results": {"notes": ["The plasma frequency is 4.02 eV along b, 3.22 along c and 3.11 along a, with a root mean square of 3.47.", "The resistivity times λ is 9.23 × 10⁻¹⁶ Ω m² along b, 14.7 along c and 14.8 along a, with a harmonic mean of 12.3.", "The mean plasma frequency is 2.00 eV for the majority spin and 2.84 eV for the minority spin, which add in squares. In these sums the two spins have 0.21 and 0.51 states per eV and atom, with root-mean-square velocities of 3.01 and 2.75 × 10⁵ m/s. With one relaxation time, the current's spin polarisation is 34%, in favour of the minority spin."]}, "run_times": {"this_property": ["r²SCAN single point with band energies, 5 runs (12 atoms, 560 k-points, spin-polarised): from 21 s (bands at 93 k-points) to 47 s (bands at 578 k-points) on 16 vCPUs (AMD EPYC), summing to 2.7 min.", "BoltzTraP2, band interpolation and Boltzmann transport, 3 runs (12 atoms, 19 bands): from 8 s (93 irreducible k-points) to 9 s (578 irreducible k-points) on 4 vCPUs (AMD EPYC), summing to 25 s.", "Together these used 45 vCPU-minutes."]}}